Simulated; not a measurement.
{"formula": "Rh4Zn2InSn", "space_group": "P4/mmm", "property": "plasma frequency and Fermi velocity", "method": {"name": "r²SCAN", "program": "The DFT code and BoltzTraP2 26.3.1", "known_error": "In our tests on 28 metals, its plasma frequencies missed the measured ones by 13% in the median and were mostly too high, most of all in the magnets Fe and FeSn, at 1.7 and 2.6 times the measured."}, "notes": ["BoltzTraP2 interpolated the bands from 168 irreducible k-points. The sums over the Fermi surface are at 300 K, without spin–orbit coupling. The plasma frequency is Drude's, unscreened. All electrons are taken to have one mean free path λ, which isn't calculated. Correlations that make electrons heavier are left out."], "structure": {"cell": {"a": 4.383, "c": 6.207}, "sites": [["Rh", "4i", 0, 0.5, 0.246], ["Zn", "1a", 0, 0, 0], ["Zn", "1d", 0.5, 0.5, 0.5], ["In", "1b", 0, 0, 0.5], ["Sn", "1c", 0.5, 0.5, 0]], "relaxed_in": "r²SCAN", "starting_structure": "a calculated one from the Open Quantum Materials Database"}, "values": {"plasma_frequency_eV": 4.79, "rms_fermi_velocity_1e5_m_per_s": 9.11, "resistivity_times_mean_free_path_1e-16_ohm_m2": 21.4, "lowest_plasma_frequency_eV": 4.78, "highest_plasma_frequency_eV": 4.82, "resistivity_times_mean_free_path_along_best_axis_1e-16_ohm_m2": 21.1, "resistivity_times_mean_free_path_along_worst_axis_1e-16_ohm_m2": 21.6}, "ground_state": {"method": "r²SCAN", "program": "dft", "energy_above_hull_meV_per_atom": 0, "magnetic_order": "none"}, "notes_on_the_results": {"notes": ["The plasma frequency is 4.78 eV in the ab plane and 4.82 along c, with a root mean square of 4.79. On their own k-mesh, these sums have 0.16 states per eV and atom at the Fermi level.", "The resistivity times λ is 21.6 × 10⁻¹⁶ Ω m² in the ab plane and 21.1 along c, with a harmonic mean of 21.4."]}, "run_times": {"this_property": ["r²SCAN single point with band energies, 2 runs (8 atoms, 392 k-points): 15 s (bands at 168 k-points) and 16 s (bands at 75 k-points) on 4 vCPUs (AMD EPYC).", "r²SCAN single point with band energies (8 atoms, 392 k-points, bands at 320 k-points): 13 s on 16 vCPUs (AMD EPYC).", "BoltzTraP2, band interpolation and Boltzmann transport, 2 runs (8 atoms, 6 bands): 8 s (75 irreducible k-points) and 8 s (168 irreducible k-points) on 4 vCPUs (AMD EPYC).", "Together these used 6.6 vCPU-minutes."]}}